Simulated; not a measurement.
{"formula": "RbAg2MnBr6", "space_group": "P1", "property": "magnetic ground state among collinear orders", "method": {"name": "r²SCAN+U+rVV10 (U = 1.7 eV on Mn)", "program": "dft", "known_error": "On oxides and halides with a U in our tests, it told rightly whether a magnet has a net moment or is an antiferromagnet in 158 of 184, missed measured ordered moments by 0.3 μB on average, and gave an order to 10 of 11 that really have none. Its competing phases and elements may have used any of our builds. Put on one zero, their energies agreed within 0.13 meV per atom in nine of ten, but about one magnetic run in fifty ended in another state."}, "notes": ["The moments are spins alone, and a site's is that within a sphere whose radius is about 0.4 of its atom's shortest bond.", "The polarisation is averaged over about 0.1 eV.", "Moments that are too large can reverse the polarisation's sign, as they do in iron."], "caution": "Some of these results are doubtful; see the notes after them.", "values": {"magnetic_order": "ferromagnetic", "kind_of_order_is_decided_in_this_method": false, "net_moment_μB_per_formula_unit": 4.84, "magnetisation_T": 0.19, "site_moments_μB": {"Mn": 4.47}, "spin_polarisation_at_fermi_level_percent": 13, "list_of_orders": [{"order": "parallel spins", "energy_meV_per_magnetic_atom": 0}, {"order": "spins opposed in all of the Mn–Mn pairs at 7.12 Å, none at 7.16 Å and all at 7.30 Å", "energy_meV_per_magnetic_atom": 1.9}, {"order": "spins opposed in none of the Mn–Mn pairs at 7.12 Å, none at 7.16 Å and all at 7.30 Å", "energy_meV_per_magnetic_atom": 2.0}, {"order": "spins opposed in all of the Mn–Mn pairs at 7.12 Å, all at 7.16 Å and none at 7.30 Å", "energy_meV_per_magnetic_atom": 2.3}]}, "structure": {"cell": {"a": 7.389, "b": 7.117, "c": 7.157, "alpha": 67.9, "beta": 69.72, "gamma": 60.38}, "sites": [["Rb", "1a", 0, 0, 0], ["Ag", "1a", 0.264, 1.201, 0.3043], ["Ag", "1a", 0.6965, 0.7381, 0.7885], ["Mn", "1a", 0.6904, 0.458, 0.3996], ["Br", "1a", -0.0206, 0.4284, 0.5861], ["Br", "1a", 0.428, 0.7902, 0.5729], ["Br", "1a", 0.4649, 1.0723, 0.9598], ["Br", "1a", 0.4533, 0.4929, 0.182], ["Br", "1a", 0.9604, 0.5302, 0.0583], ["Br", "1a", 0.8789, 1.0308, 0.4895]], "relaxed_in": "r²SCAN+U+rVV10 (U = 1.7 eV on Mn)", "starting_structure": "a calculated one from the Alexandria database"}, "ground_state": {"method": "r²SCAN+U+rVV10", "program": "dft", "energy_above_hull_meV_per_atom": 67}, "notes_on_the_results": {"notes": ["By their coarse meshes of k-points, the list's energies can be several meV off.", "The crystal's relaxation moved far from the starting structure.", "The magnetic order is undecided, since the lowest states are too close to rank with confidence. One of them has opposed spins and no net moment, and the values are for another.", "This is the lowest state found from 17 collinear starts. The list's distances and energies, per Mn, are from rougher runs with fewer k-points, on the structure relaxed from parallel spins. With the full k-points, and relaxed only where that promised a gain, the best other state lies 1.4 meV per Mn higher. The list leaves out further states, from +2.7 up.", "The electrons with a U may settle in several states, and this is the lowest that a search found in this cell.", "The crystal comes out as a metal with its U, which suits insulators: a U favours moments, and an order of charges or orbitals that would open a gap can be missed."]}}